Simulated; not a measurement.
{"material": "amorphous SiO₂/largely crystalline HfO₂ with an oxide layer of 75% Tl and 25% Ti", "family": "dipole layers between amorphous silica and largely crystalline hafnia", "design": {"dopant": "Tl", "codopant": "Ti", "share": 25}, "added_cations_1e14_per_cm2": {"Ti": 1.81, "Tl": 5.44}, "method": "Learned potentials made this structure. NEP89 quenched the two films, and PET-MAD relaxed them, and then, with every mass set to 25 u, melted the middle of the stack at 5000 K, held it at 3200 K for 4.5 ps, cooled it to 1400 K in 9 ps and then to 100 K, and relaxed it. r²SCAN at 500 eV (PAW, Γ point, dipole correction) then relaxed it for up to 12 steps, towards 0.12 eV/Å. Atoms tagged 0 stayed where the potentials put them, and those tagged 2 moved as one body. The undoped stacks' and crystalline oxides' values were calculated beforehand in the DFT code, with the same PAW files. A threshold shift is the vacuum step of a blank, which is the same stack with a layer of HfO₂, less this stack's.", "check_against_measurements": "This method missed its check: for six elements, differences between mean shifts were 0.32 V off, where 0.25 was allowed and predicting no change gives 0.44. That supports a large change's direction, and not its size. The other quantities are unchecked. Measured with Ti alone, in other stacks: about +0.25 V for 1 nm of its oxide (Maeng et al., Applied Physics Letters 96, 082905, 2010). No measured shift was compared for Tl.", "limits": "There is no silicon channel, gate metal or fixed charge, and the layer was put at the interface by hand. The potentials have no explicit long-range electrostatics. PET-MAD's energies favour large dipoles more than r²SCAN's do, so it probably exaggerates differences between layers. The slab's free faces can set its gap. The melt's height is fixed by an assumed volume for each oxide, which the added thickness mostly repeats.", "note": "This is one small glass. Its step scatters from glass to glass by 0.6 to 1.2 V, depending on the layer, so only the mean of many is a prediction. A state's shares are as the DFT code divides it among the atoms, and another division would give other shares.", "zero_of_the_shifts": "The blank only adds HfO₂ to HfO₂, which should shift nothing, yet its vacuum step lies 0.26 ± 0.05 V from that of the stack with no layer, for an unknown cause. So the zero of these shifts is unsure by about that much, and those from the blank were mostly more negative than the measured ones.", "threshold_shift_of_all_cells_V": {"mean": -0.962, "standard_error": 0.072, "cells": 125, "mean_from_the_stack_with_no_layer": -0.69}, "r2SCAN": {"vacuum_step_hafnia_less_silica_eV": -0.648, "slab_gap_eV": 2.62, "highest_filled_state_shares": {"Si": 0.01, "O": 0.58, "Hf": 0.02, "Tl": 0.39, "Ti": 0.0}, "lowest_empty_state_shares": {"Si": 0.0, "O": 0.2, "Hf": 0.05, "Tl": 0.0, "Ti": 0.74}, "threshold_shift_V": -0.825, "largest_force_left_eV_per_angstrom": 0.084, "dopants": {"Ti": {"effective_coordination_number": 4.25, "oxygen_bond_angstrom": 1.862, "share_of_its_oxygens_on_Si": 0.22, "share_of_its_oxygens_on_Hf": 0.78}, "Tl": {"effective_coordination_number": 3.23, "oxygen_bond_angstrom": 2.581, "share_of_its_oxygens_on_Si": 0.44, "share_of_its_oxygens_on_Hf": 0.69}}, "Si_O_Si_bridges": 45, "oxygens_on_one_Si": 6, "O_O_bonds": 0}, "structure_from_the_learned_potentials": {"cell_angstrom": [10.5, 10.5, 29.0], "elements": "Si Si O O O O O Si O O Si O O O Si O O O Si O O Si Si O O O O Si O O O O Si O Si O Si O Si O O O O O Si O Si Si Si O O Si Si O O O O O O Si O O O O O Si O Si Si O Si O O O O Hf O Hf Hf Hf O O O O O O Hf Hf Hf O O O Hf Hf Hf O O O O O Hf O O O O Hf Hf O O Hf O Hf O O O Hf Hf O O O Hf Hf O O Hf O Hf Hf O Hf O Hf O O O O O O O O O O O O Tl Tl O O O Tl Ti O O Tl Tl O Ti Tl O", "tags": "000111010100000011001001000110110001111011011111100000000101101100010110222122122112112112122112112122221111222212121212121111222122111111112222111111111111111", "positions_angstrom": [[7.484, 8.54, 6.188], [7.099, 0.85, 6.176], [1.597, 6.34, 5.845], [5.481, 0.326, 11.936], [5.532, 4.32, 12.276], [8.17, 0.3, 11.634], [4.735, 9.194, 8.854], [1.842, 9.368, 11.599], [6.748, 2.186, 5.31], [10.038, 1.988, 11.208], [2.865, 2.581, 6.312], [6.34, 3.605, 7.42], [8.898, 7.745, 6.234], [1.711, 3.65, 5.876], [1.023, 4.974, 6.487], [5.766, 0.5, 7.076], [1.913, 5.528, 12.993], [10.174, 8.545, 14.808], [5.43, 6.338, 5.951], [4.28, 2.982, 5.672], [6.612, 2.445, 10.886], [6.027, 9.98, 8.326], [9.657, 0.68, 8.006], [10.048, 4.482, 9.868], [5.428, 6.012, 7.566], [2.886, 7.628, 7.802], [1.308, 4.886, 8.089], [4.828, 3.454, 13.502], [1.096, 6.415, 10.532], [9.919, 5.189, 6.295], [6.674, 0.242, 9.558], [10.016, 6.782, 12.693], [6.574, 5.019, 8.203], [10.076, 2.051, 8.801], [5.82, 3.424, 5.879], [1.717, 3.011, 10.133], [6.746, 0.835, 11.038], [3.921, 2.313, 12.728], [1.064, 6.586, 12.191], [6.456, 7.503, 5.521], [3.654, 1.266, 10.259], [9.916, 6.149, 15.324], [7.07, 8.876, 7.736], [1.789, 8.042, 12.479], [5.73, 3.806, 10.745], [6.551, 4.853, 9.811], [9.386, 7.228, 14.181], [3.965, 0.962, 11.837], [9.654, 0.4, 10.922], [3.097, 2.569, 7.912], [2.08, 8.963, 5.716], [1.762, 10.338, 6.546], [2.645, 7.499, 6.197], [8.332, 1.097, 7.196], [2.472, 10.2, 7.99], [7.482, 9.965, 5.376], [10.321, 6.966, 8.246], [2.467, 8.922, 10.173], [4.007, 6.961, 5.508], [0.457, 5.735, 9.23], [2.857, 10.41, 12.34], [2.395, 1.121, 5.792], [9.492, 10.299, 9.38], [4.305, 3.695, 9.981], [0.201, 0.15, 6.876], [9.241, 6.435, 7.124], [7.943, 5.784, 7.816], [0.103, 2.951, 10.007], [3.154, 8.936, 8.724], [0.345, 10.016, 11.557], [3.162, 2.643, 9.52], [5.884, 4.93, 5.223], [5.62, 4.137, 21.76], [5.622, 7.638, 21.754], [8.147, 0.644, 21.954], [0.08, 7.625, 19.732], [8.145, 7.642, 21.951], [4.363, 0.638, 23.337], [5.374, 0.644, 19.58], [9.613, 4.14, 23.349], [2.893, 7.634, 21.944], [9.354, 7.712, 17.915], [1.702, 4.082, 18.204], [0.373, 0.65, 21.756], [8.673, 2.477, 16.216], [4.222, 2.545, 19.628], [4.365, 4.136, 23.343], [7.932, 2.183, 17.91], [2.685, 9.372, 18.332], [5.653, 2.39, 23.717], [9.199, 0.416, 18.038], [0.369, 4.138, 21.766], [9.613, 7.641, 23.338], [0.616, 7.565, 16.371], [0.338, 4.111, 19.701], [3.214, 2.384, 23.772], [1.46, 9.411, 20.044], [9.537, 2.608, 19.279], [0.405, 9.392, 23.7], [6.7, 0.324, 18.012], [1.782, 9.388, 22.233], [0.371, 7.636, 21.756], [2.897, 0.641, 21.947], [3.214, 9.386, 23.758], [1.549, 5.869, 20.122], [0.027, 0.685, 19.614], [5.598, 4.083, 19.346], [3.928, 7.708, 18.064], [8.464, 5.896, 23.771], [9.617, 0.642, 23.341], [5.624, 0.648, 21.758], [1.778, 2.388, 22.246], [1.418, 7.532, 18.316], [5.653, 9.389, 23.705], [4.261, 9.396, 19.913], [7.029, 5.89, 22.243], [2.712, 2.231, 18.326], [8.145, 4.141, 21.963], [3.312, 2.47, 16.394], [3.215, 5.891, 23.769], [5.283, 7.644, 19.634], [7.032, 9.392, 22.241], [1.458, 2.352, 20.141], [6.798, 7.614, 18.195], [8.033, 9.319, 18.541], [6.76, 2.37, 20.008], [4.362, 7.635, 23.333], [1.777, 5.885, 22.245], [8.466, 9.391, 23.769], [2.843, 5.925, 18.262], [0.404, 5.892, 23.717], [7.029, 2.392, 22.248], [3.936, 0.502, 18.062], [9.531, 5.772, 19.589], [6.771, 9.402, 20.131], [5.802, 2.73, 14.594], [6.843, 5.922, 20.095], [4.34, 5.788, 19.764], [9.445, 9.344, 19.997], [1.393, 0.715, 18.162], [8.466, 2.39, 23.777], [5.653, 5.889, 23.709], [0.405, 2.388, 23.72], [2.894, 4.137, 21.96], [3.71, 6.91, 14.379], [6.843, 7.499, 12.011], [7.809, 7.353, 14.022], [1.875, 9.161, 16.465], [2.104, 6.196, 16.287], [1.269, 4.167, 14.848], [7.957, 6.109, 18.612], [5.917, 2.708, 17.45], [7.478, 4.49, 18.103], [5.18, 0.134, 15.791], [0.167, 0.614, 15.48], [4.428, 4.729, 17.548], [4.768, 3.455, 16.202], [8.368, 3.837, 14.349], [4.075, 4.428, 14.553]]}, "structure_after_r2SCAN": {"cell_angstrom": [10.5, 10.5, 29.0], "elements": "Si Si O O O O O Si O O Si O O O Si O O O Si O O Si Si O O O O Si O O O O Si O Si O Si O Si O O O O O Si O Si Si Si O O Si Si O O O O O O Si O O O O O Si O Si Si O Si O O O O Hf O Hf Hf Hf O O O O O O Hf Hf Hf O O O Hf Hf Hf O O O O O Hf O O O O Hf Hf O O Hf O Hf O O O Hf Hf O O O Hf Hf O O Hf O Hf Hf O Hf O Hf O O O O O O O O O O O O Tl Tl O O O Tl Ti O O Tl Tl O Ti Tl O", "tags": "000111010100000011001001000110110001111011011111100000000101101100010110222122122112112112122112112122221111222212121212121111222122111111112222111111111111111", "positions_angstrom": [[7.484, 8.54, 6.188], [7.099, 0.85, 6.176], [1.597, 6.34, 5.845], [5.467, 0.234, 11.858], [5.534, 4.281, 12.246], [8.172, 0.268, 11.632], [4.735, 9.194, 8.854], [1.818, 9.292, 11.589], [6.748, 2.186, 5.31], [10.042, 1.959, 11.202], [2.865, 2.581, 6.312], [6.34, 3.605, 7.42], [8.898, 7.745, 6.234], [1.711, 3.65, 5.876], [1.023, 4.974, 6.487], [5.766, 0.5, 7.076], [2.025, 5.44, 12.912], [10.029, 7.941, 14.768], [5.43, 6.338, 5.951], [4.28, 2.982, 5.672], [6.621, 2.399, 10.878], [6.027, 9.98, 8.326], [9.657, 0.68, 8.006], [10.06, 4.474, 9.872], [5.428, 6.012, 7.566], [2.886, 7.628, 7.802], [1.308, 4.886, 8.089], [4.882, 3.285, 13.395], [1.211, 6.366, 10.469], [9.919, 5.189, 6.295], [6.707, 0.241, 9.53], [10.033, 6.468, 12.513], [6.574, 5.019, 8.203], [10.076, 2.051, 8.801], [5.82, 3.424, 5.879], [1.724, 2.984, 10.137], [6.751, 0.79, 11.027], [3.908, 2.25, 12.564], [1.118, 6.463, 12.126], [6.456, 7.503, 5.521], [3.624, 1.174, 10.179], [9.909, 5.491, 15.023], [7.07, 8.876, 7.736], [1.71, 7.969, 12.466], [5.742, 3.757, 10.723], [6.557, 4.824, 9.805], [9.322, 6.656, 14.011], [3.952, 0.861, 11.751], [9.654, 0.376, 10.914], [3.097, 2.569, 7.912], [2.08, 8.963, 5.716], [1.762, 10.338, 6.546], [2.645, 7.499, 6.197], [8.332, 1.097, 7.196], [2.472, 10.2, 7.99], [7.482, 9.965, 5.376], [10.321, 6.966, 8.246], [2.457, 8.877, 10.162], [4.007, 6.961, 5.508], [0.464, 5.723, 9.222], [2.858, 10.323, 12.312], [2.395, 1.121, 5.792], [9.491, 10.288, 9.368], [4.325, 3.628, 9.958], [0.201, 0.15, 6.876], [9.241, 6.435, 7.124], [7.943, 5.784, 7.816], [0.108, 2.939, 10.015], [3.154, 8.936, 8.724], [0.34, 9.979, 11.537], [3.159, 2.596, 9.517], [5.884, 4.93, 5.223], [5.627, 3.329, 21.472], [5.629, 6.83, 21.465], [8.154, -0.164, 21.666], [0.084, 6.83, 19.463], [8.151, 6.834, 21.663], [4.37, -0.171, 23.049], [5.399, -0.146, 19.284], [9.62, 3.332, 23.061], [2.9, 6.826, 21.656], [9.389, 6.91, 17.647], [1.725, 3.281, 17.922], [0.38, -0.158, 21.468], [8.65, 1.689, 15.912], [4.235, 1.745, 19.345], [4.372, 3.327, 23.054], [7.968, 1.374, 17.62], [2.724, 8.583, 18.059], [5.66, 1.581, 23.429], [9.232, -0.387, 17.763], [0.376, 3.33, 21.478], [9.62, 6.833, 23.05], [0.595, 6.814, 16.163], [0.359, 3.292, 19.414], [3.221, 1.575, 23.484], [1.47, 8.633, 19.762], [9.562, 1.812, 18.98], [0.412, 8.584, 23.412], [6.727, -0.478, 17.723], [1.788, 8.58, 21.945], [0.378, 6.828, 21.467], [2.904, -0.168, 21.658], [3.221, 8.577, 23.47], [1.55, 5.067, 19.833], [0.063, -0.121, 19.323], [5.605, 3.294, 19.137], [3.954, 6.9, 17.782], [8.47, 5.088, 23.482], [9.624, -0.167, 23.052], [5.631, -0.16, 21.47], [1.784, 1.58, 21.958], [1.447, 6.782, 18.075], [5.66, 8.58, 23.416], [4.269, 8.608, 19.61], [7.036, 5.082, 21.954], [2.747, 1.442, 18.013], [8.152, 3.333, 21.675], [3.373, 1.762, 16.09], [3.222, 5.082, 23.48], [5.306, 6.849, 19.348], [7.039, 8.584, 21.953], [1.483, 1.542, 19.845], [6.829, 6.795, 17.917], [8.055, 8.517, 18.252], [6.774, 1.565, 19.726], [4.369, 6.827, 23.044], [1.784, 5.077, 21.957], [8.473, 8.583, 23.481], [2.84, 5.139, 18.036], [0.41, 5.084, 23.428], [7.036, 1.583, 21.96], [3.972, -0.278, 17.755], [9.551, 4.954, 19.29], [6.78, 8.595, 19.835], [5.891, 2.41, 14.317], [6.855, 5.107, 19.815], [4.335, 5.028, 19.556], [9.449, 8.537, 19.719], [1.43, -0.08, 17.862], [8.472, 1.582, 23.488], [5.66, 5.081, 23.421], [0.412, 1.579, 23.431], [2.9, 3.328, 21.672], [3.737, 6.581, 14.438], [6.7, 7.253, 11.95], [7.745, 6.71, 13.837], [1.935, 8.348, 16.171], [2.069, 5.421, 16.089], [1.42, 3.614, 14.433], [7.972, 5.286, 18.334], [5.94, 1.888, 17.156], [7.477, 3.676, 17.829], [5.244, -0.457, 15.504], [0.345, -0.145, 15.208], [4.473, 3.949, 17.398], [4.832, 2.776, 16.001], [8.501, 3.105, 14.064], [4.113, 4.075, 14.556]]}, "run_times": ["melt and quench of 2 cells with the learned potential PET-MAD, 64 runs (159 atoms): 1,997 to 5,311 s each on 4 vCPUs (AMD EPYC, Intel Xeon).", "r²SCAN relaxation, 125 runs (159 atoms): 112 to 1,273 s each on 16 vCPUs (AMD EPYC, Intel Xeon).", "HSE06 single point, 4 runs (159 atoms): 459 to 720 s each on 16 vCPUs (AMD EPYC)."]}